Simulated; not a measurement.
{"formula": "Bi2OS2", "space_group": "Ibam", "property": "one free layer's structure and bands, and the energy to peel it off the crystal", "method": {"name": "r²SCAN+rVV10, with HSE06 for the gap that is marked so", "program": "dft", "known_error": "In our tests its exfoliation energies lay within the wide scatter of measurements for three crystals and 35% under the one measurement for a fourth, the gaps of 11 monolayers were on average a fifth narrower than tunnelling spectra give on a substrate (which itself narrows them), and the ionisation energies of three dichalcogenides were within 0.15 eV of the usual values on a substrate, so that with the narrow gaps their affinities came out 0.4 to 0.6 eV too large, while wide-gap BN's ionisation energy was 1.5 eV too small. Those tests were all without HSE06."}, "notes": ["X lies along the layer's a, and Y along its b.", "The layer's other figures leave out spin–orbit coupling.", "The layer was relaxed with about 14 Å of vacuum between its images, keeping its symmetry, and wasn't tested for distortions or unstable vibrations. Its cell is converged to about 0.3% by its stress, with any steps made between relaxations in fixed cells.", "The space group and the ground state are the bulk crystal's, as are the sizes of the errors in the later notes, though their warnings about the method hold for the layer too.", "The remaining notes are on the crystal's structure and ground state.", "Without spin–orbit coupling, the gap in r²SCAN+rVV10 of a compound of Pb, Bi or Po can be far wider than the real one, as it is in PbTe and Bi₂Te₃.", "With spin–orbit coupling a gap in r²SCAN+rVV10 is usually too narrow, so it needn't be nearer the real one than the gap without."], "caution": "Some of these results are doubtful; see the notes after them.", "values": {"exfoliation_energy_meV_per_Å2": 33.8, "exfoliation_energy_meV_per_atom": 132, "layer_band_gap_eV": 1.81, "layer_gap_is_direct": true, "layer_valence_top_at": "Y", "layer_conduction_bottom_at": "Y", "layer_band_gap_hse06_eV": 2.29, "layer_band_gap_with_spin_orbit_eV": 1.43, "layer_ionisation_energy_eV": 5.17, "layer_electron_affinity_eV": 3.36, "layer_magnetic_order": "none", "layer_thickness_between_outermost_nuclei_Å": 2.81, "layer_strain_when_freed_percent": {"least": -0.4, "greatest": 0.8}, "layer_spacing_in_the_crystal_Å": 5.56, "shortest_contact_between_layers_Å": 3.08}, "structure": {"free_layer": {"layer_group_in_its_standard_setting": "pmaa", "cell": {"a": 5.744, "b": 6.8, "gamma": 90.0}, "columns": ["element", "x", "y", "height_Å"], "atoms": [["Bi", 0.0, 0.2251, -1.011], ["Bi", 0.5, 0.7749, -1.011], ["Bi", 0.0, 0.7749, 1.011], ["Bi", 0.5, 0.2251, 1.011], ["O", 0.25, 0.0, 0.0], ["O", 0.75, 0.0, 0.0], ["S", 0.0, 0.6562, -1.407], ["S", 0.5, 0.3438, -1.407], ["S", 0.0, 0.3438, 1.407], ["S", 0.5, 0.6562, 1.407]], "relaxed_in": "r²SCAN+rVV10"}, "bulk_crystal": {"cell": {"a": 6.828, "b": 11.128, "c": 5.698}, "sites": [["Bi", "8j", 0.2225, 0.0954, 0], ["O", "4a", 0, 0, 0.25], ["S", "8j", 0.1516, 0.3691, 0]], "relaxed_in": "r²SCAN+rVV10", "starting_structure": "a calculated one from the Alexandria database"}}, "ground_state": {"method": "r²SCAN+rVV10", "program": "dft", "energy_above_hull_meV_per_atom": 78, "magnetic_order": "none"}, "notes_on_the_results": {"notes": ["Where the edges lie is less sure than the gap, since other valleys may come close.", "In HSE06, by the DFT code, at the same positions and without spin–orbit coupling, the layer's gap is 2.29 eV, direct or nearly so. The crystal's gap in HSE06 is 1.92 eV.", "In the DFT code's r²SCAN+rVV10, the layer's gap is 1.43 eV with spin–orbit coupling and 1.81 eV without.", "The shortest contact between the crystal's layers is Bi–S, which may be partly a chemical bond, unlike those in the van der Waals crystals of our tests.", "The remaining notes are on the crystal's structure and ground state.", "The crystal lies 78 meV per atom above another structure of this formula, one from the Materials Project in space group P4/nmm."]}, "run_times": {"this_property": ["r²SCAN+rVV10 single point, 10 runs (10 atoms): from 10 s to 16 s (both of those: 80 k-points) on 4 vCPUs (AMD EPYC), summing to 2.1 min.", "r²SCAN+rVV10 relaxation in a fixed cell, 4 runs (10 atoms, 16 k-points, cell with vacuum): from 19 s to 22 s (both of those: 5 steps) on 4 vCPUs (AMD EPYC), summing to 81 s.", "r²SCAN+rVV10 single point with band energies, 2 runs (10 atoms, 16 k-points, bands at 34 k-points, cell with vacuum): 8 to 12 s each on 16 vCPUs (AMD EPYC).", "r²SCAN+rVV10 single point with band energies, 2 runs (10 atoms, 16 k-points, bands at 18 k-points, cell with vacuum): 17 to 21 s each on 4 vCPUs (AMD EPYC).", "HSE06 single point with band energies (10 atoms, 18 k-points, bands at 5 k-points): 20 s on 32 vCPUs (AMD EPYC).", "HSE06 single point with band energies (10 atoms, 48 k-points, bands at 7 k-points): 21 s on 16 vCPUs (AMD EPYC).", "r²SCAN+rVV10+SOC single point with band energies, 2 runs (10 atoms, 12 k-points, cell with vacuum): 19 s (with a search for the band edges over many further k-points) and 23 s (bands at 14 k-points) on 16 vCPUs (AMD EPYC).", "Together these used 49 vCPU-minutes."]}}